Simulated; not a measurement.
{"formula": "Ra2CaPaO6", "space_group": "C2/m", "property": "relaxed structure and formation energy", "method": {"name": "r²SCAN", "program": "dft", "known_error": "On compounds of Pa to Cm in our tests, with or without rVV10, it missed over 50 measured formation enthalpies by 0.07 to 0.08 eV per atom and 147 volumes by 2.2% on average."}, "notes": ["A learned potential took the relaxation's first steps, and DFT finished it. No distortion of lower symmetry was looked for, except any that an order of spins or orbitals brings, so the crystal may be unstable against one.", "The values with spin–orbit coupling rest on a further run, with no atom moved and the spins started along c. All the others leave it out. With Pa to Cm we haven't tested the coupling's effect on the formation energy against measurement, and it can differ much between functionals and between programs.", "The hull is built from a list of measured and predicted phases of these elements, in the same method. Most of those were relaxed by a learned potential and then loosely by DFT, which in a few left the potential's cell as it was.", "In our tests the cohesive energies of Th to Cm missed by up to 1 eV per atom.", "The states at the Fermi level are averaged over about 0.1 eV.", "A label such as O1 counts that element's sites, in the structure's order.", "The formation energy is relative to bcc Ra, fcc Ca, tetragonal Pa and O₂ molecules.", "Nearly all the compounds of Ra from which the hull is built are copies of like elements' compounds, so a missing competing phase is likelier than usual.", "Few compounds of Pa have been made, so a missing competing phase is likelier than usual.", "Radium and protactinium have no stable isotopes, so this crystal is radioactive.", "Without a U, r²SCAN can turn an insulating oxide or halide with moments into a metal.", "r²SCAN can give a metal moments that are too large, or that the real one lacks, and can choose the wrong order."], "caution": "Some of these results are doubtful; see the notes after them.", "structure": {"cell": {"a": 10.856, "b": 6.216, "c": 6.319, "beta": 125.43}, "sites": [["Ra", "4i", 0.2517, 0, 0.7549], ["Ca", "2a", 0, 0, 0], ["Pa", "2d", 0, 0.5, 0.5], ["O", "4i", 0.26, 0, 0.316], ["O", "8j", 0.0311, 0.2602, 0.7715]], "relaxed_in": "r²SCAN", "before_relaxation": {"source": "a guess, made by putting other elements into another crystal's structure, with its cell estimated from like compounds, by learned potentials and a fit to DFT's volumes", "space_group": "P2_1/c", "cell": {"a": 6.325, "b": 6.316, "c": 10.933, "beta": 125.28}, "sites": [["Ra", "4e", 0.2564, 0.0211, 0.7488], ["Ca", "2a", 0, 0, 0], ["Pa", "2d", 0.5, 0, 0.5], ["O", "4e", 0.1834, 0.0184, 0.2609], ["O", "4e", 0.2769, 0.7159, 0.0406], ["O", "4e", 0.3296, 0.2358, 0.0447]]}}, "values": {"formation_energy_eV_per_atom": -3.182, "energy_above_hull_meV_per_atom": 6, "cohesive_energy_eV_per_atom": 6.03, "band_gap_eV": 0.0, "states_at_fermi_level_per_eV_per_atom": 0.57, "unenhanced_sommerfeld_coefficient_mJ_per_K2_per_mol_of_atoms": 1.35, "density_g_per_cm3": 7.83, "volume_Å3_per_atom": 17.37, "magnetic_order": "ferromagnetic", "kind_of_order_is_decided_in_this_method": false, "net_moment_μB_per_formula_unit": 1.0, "formation_energy_with_spin_orbit_eV_per_atom": -3.215, "band_gap_with_spin_orbit_eV": 0.0, "states_at_fermi_level_with_spin_orbit_per_eV_per_atom": 0.74, "dimensions_of_bonding": 3, "is_polar": false, "nearest_neighbours_Å": {"Pa–O": 2.15, "Ca–O": 2.32, "Ra–O": 2.83}, "neighbours": {"Ra": "12 O at 2.83 to 3.49 Å [distorted RaO₁₂ cuboctahedron]", "Ca": "6 O (4 at 2.32 and 2 at 2.33 Å) [CaO₆ octahedron]", "Pa": "6 O at 2.15 Å [PaO₆ octahedron]", "O1": "1 Pa at 2.15 Å, 1 Ca at 2.33 Å and 4 Ra (1 at 2.83, 2 at 3.13 and 1 at 3.49 Å)", "O2": "1 Pa at 2.15 Å, 1 Ca at 2.32 Å and 4 Ra (2 at 2.93 to 2.94 and 2 at 3.33 to 3.36 Å)"}, "shortest_distances_of_other_pairs_Å": {"Ra–Ca": 3.81, "Ra–Pa": 3.82}, "lowest_mixture_of_other_formulas": [{"formula": "Ra2Pa2O7", "space_group": "Imma", "share_of_atoms": 0.55, "formation_energy_eV_per_atom": -3.631, "structure_is_by_analogy": true}, {"formula": "CaO", "space_group": "Fm-3m", "share_of_atoms": 0.2, "formation_energy_eV_per_atom": -3.219, "structure_is_from": "the Materials Project"}, {"formula": "RaO2", "space_group": "I4/mmm", "share_of_atoms": 0.15, "formation_energy_eV_per_atom": -1.966, "structure_is_by_analogy": true}, {"formula": "RaO", "space_group": "Fm-3m", "share_of_atoms": 0.1, "formation_energy_eV_per_atom": -2.527, "structure_is_by_analogy": true}], "energy_above_that_mixture_meV_per_atom": 6}, "notes_on_the_results": {"notes": ["The crystal's relaxation began in space group P2_1/c with 20 atoms in the primitive cell, and ended within 0.03 Å of the higher symmetry of space group C2/m.", "Through its 12 O, Ra shares faces with 6 Ra, 4 Ca and 4 Pa, and corners with 12 Ra. Through its 6 O, Ca shares faces with 8 Ra, and corners with 6 Pa. Through its 6 O, Pa shares faces with 8 Ra, and corners with 6 Ca.", "No other structure of this formula was found to lie lower.", "The magnetic order is undecided, since a rougher run with opposed spins, which are slight within the atomic spheres, ended near or below parallel spins and wasn't followed up.", "Spin–orbit coupling's change in the states at the Fermi level is so large that it may come from a sharp peak in the density of states, and is then unreliable.", "Spin–orbit coupling takes its largest spin moment from 0.15 to 0.07 μB."]}, "run_times": {"relaxation_and_ground_state": ["The learned potential PET-MAD, first guess at the structure, which DFT may not use (20 atoms): 17 s on 4 vCPUs (AMD EPYC).", "r²SCAN single point (20 atoms, 36 k-points, spin-polarised): 97 s on 4 vCPUs (Intel Xeon).", "r²SCAN single point, 19 runs: from 8 s (20 atoms, 90 k-points, light settings) to 2.8 min (20 atoms, 90 k-points, spin-polarised, light settings) on 16 vCPUs, summing to 19 min.", "r²SCAN relaxation, 5 runs (20 atoms): from 29 s (240 k-points, 2 steps) to 6.6 min (120 k-points, spin-polarised, 8 steps) on 16 vCPUs, summing to 15 min.", "r²SCAN single point with band energies, 2 runs (10 atoms, 8×8×8 k-mesh, spin-polarised): 43 s (bands at 41 k-points) and 1.7 min (bands at 353 k-points) on 16 vCPUs (Intel Xeon).", "r²SCAN single point with density of states (10 atoms, 5×5×5 k-mesh, 10×10×10 k-mesh for the density of states, spin-polarised): 36 s on 16 vCPUs (Intel Xeon).", "r²SCAN+SOC single point with density of states (10 atoms, 5×5×5 k-mesh, 10×10×10 k-mesh for the density of states): 2.9 min on 16 vCPUs (Intel Xeon).", "Together these used 11 vCPU-hours."]}}